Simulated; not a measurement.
{"formula": "BaPt2S3", "space_group": "P4_12_12", "property": "point defect", "of": {"defect": "S vacancy", "site": ["S", "8b", 0.165, 0.256, 0.7461]}, "method": {"name": "HSE06 supercell at one k-point, with the atoms held where r²SCAN left them after a search in PBEsol, and corrected for its size", "program": "VASP 6.6.1, with our DFT code for the band gap and the permittivities, and pydefect 0.10.1 for the correction", "known_error": "Seven anion vacancies' levels were 0.5 eV from measured ones on average."}, "notes": ["The remaining notes are on the crystal's structure and ground state.", "The gap in r²SCAN is typically 20 to 30% too narrow, by our tests."], "caution": "Some of these results are doubtful; see the notes after them.", "structure": {"cell": {"a": 6.815, "c": 12.387}, "sites": [["Ba", "4a", 0.1768, 0.1768, 0], ["Pt", "8b", 0.0062, 0.25, 0.3749], ["S", "4a", 0.7444, 0.7444, 0], ["S", "8b", 0.165, 0.256, 0.7461]], "relaxed_in": "r²SCAN", "starting_structure": "a measured one from the Crystallography Open Database"}, "values": {"host_band_gap_eV": 2.07, "stable_charges": [1, 0], "further_charges_may_be_stable": true, "transition_levels": [{"charges": "+1/0", "above_valence_band_eV": 0.36, "below_conduction_band_eV": 1.71}]}, "ground_state": {"method": "r²SCAN", "program": "our DFT code", "energy_above_hull_meV_per_atom": 0, "magnetic_order": "none"}, "notes_on_the_results": {"notes": ["Charges from +2 to 0 were calculated, in a supercell of 48 atoms whose images lie 9.6 Å apart. There, at one mean-value k-point, away from Γ, VASP relaxed seven defect structures with PBEsol, and then, with r²SCAN, the best at each charge that the defect held. A relaxation stops, often at its first step in the second functional, once it is predicted to gain under 4 meV more in the first or 8 meV in the second, and that gain is counted. One that runs out of steps may have up to 50 meV left. The size correction (after Kumagai and Oba) uses a static permittivity of 13.5 to 17.0 by axis. Of two sites it is on the one that is lowest at a charge of +2, by 0.93 eV in PBEsol. Its other charges were started only there, and on another site its levels may differ.", "VASP then ran HSE06 on two of the defect's structures and on the perfect cell, with the atoms held. Those are the states that were stable in r²SCAN or might become so, and the hybrid hasn't tested any other charge. The valence-band top is the perfect cell's highest level, moved by r²SCAN's step from its k-point to the true top, and the gap of 2.1 eV is HSE06's by our DFT code. These values leave out spin–orbit coupling, which narrows the ground state's gap by 0.02 eV.", "As the Fermi level rises through the gap, the defect's charge goes from +1 to 0. (+1/0) lies 0.36 eV above the valence-band top and 1.71 eV below the conduction-band bottom. No negative state was found to be stable in the gap.", "Counting from the valence-band top, the study from r²SCAN's energies, in the same gap, has (+1/0) at 0.35 eV.", "At a charge of +1, with one unpaired electron and 78% of the atoms' spin on two Pt and two S, its 2 nearest Pt (at first 2.34 Å away) move about 0.05 Å inwards. At a charge of 0, its 2 nearest Pt (at first 2.34 Å away) move about 0.1 Å inwards.", "No run was made at a negative charge, since the search stops where PBEsol shows no level of the defect's own for more electrons, so such a state isn't ruled out.", "Another form of this crystal is 4 meV per atom lower, so this one may be unstable to a distortion that this supercell can't hold."]}, "run_times": {"this_property": ["Our DFT code, r²SCAN single point (24 atoms, 16 k-points): 16 s on 4 vCPUs (AMD EPYC).", "Our DFT code, HSE06 single point with band energies (24 atoms, 32 k-points, bands at 3 k-points): 3.0 min on 32 vCPUs (AMD EPYC).", "Our DFT code, r²SCAN single point with band energies (24 atoms, 75 k-points, bands at 4 k-points): 16 s on 16 vCPUs (AMD EPYC).", "Our DFT code, r²SCAN DFPT Γ-point phonons, permittivity and Born charges with their ground state (24 atoms, 36 k-points, further k-points of its own for the field's response): 3.7 min on 16 vCPUs (AMD EPYC).", "pydefect, finite-size charge corrections, 6 runs: 3 to 4 s each on 4 vCPUs (AMD EPYC), summing to 21 s.", "Its runs, timed or not, include those on the perfect crystal, and the semilocal search for the defect's structures."]}}